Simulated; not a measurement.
{"formula": "Re3P4", "space_group": "C2/m", "property": "relaxed structure and formation energy", "method": {"name": "r²SCAN", "program": "our DFT code", "known_error": "On compounds other than oxides and halides in our tests, it missed measured formation enthalpies by 0.06 eV per atom and volumes by 1.6% on average. Its competing phases and elements may have used one too. Put on one zero, their energies agreed within 0.13 meV per atom in nine of ten, but about one magnetic run in fifty ended in another state."}, "notes": ["A learned potential took the relaxation's first steps, and DFT finished it. No distortion of lower symmetry was looked for, except any that an order of spins or orbitals brings, so the crystal may be unstable against one.", "The values with spin–orbit coupling rest on a further run, with no atom moved. All the others leave it out. In our tests on six compounds, our DFT code and VASP differed by 0.01 eV per atom on average in the coupling's effect on the formation energy.", "The hull is built from a list of measured and predicted phases of these elements, in the same method. Most of those were relaxed by a learned potential and then loosely by DFT, which in a few left the potential's cell as it was.", "In our tests the cohesive energies of 22 transition metals missed by 0.4 eV per atom on average, and a compound carries its elements' errors in proportion.", "The states at the Fermi level are averaged over about 0.1 eV.", "A label such as Re1 counts that element's sites, in the structure's order.", "The formation energy is relative to hcp Re and black P (measured enthalpies usually start from red P or else from white P, which lies higher).", "Our list of phases has no other structure of this formula, so none was compared."], "structure": {"cell": {"a": 12.188, "b": 3.031, "c": 6.039, "beta": 113.85}, "sites": [["Re", "2a", 0, 0, 0], ["Re", "4i", 0.2637, 0, 0.3189], ["P", "4i", 0.086, 0, 0.4363], ["P", "4i", 0.3512, 0, 0.0235]], "relaxed_in": "r²SCAN", "before_relaxation": {"source": "a calculated one from the Materials Project", "space_group": "C2/m", "cell": {"a": 12.193, "b": 3.033, "c": 6.043, "beta": 113.86}, "sites": [["Re", "2a", 0, 0, 0], ["Re", "4i", 0.264, 0, 0.3187], ["P", "4i", 0.0859, 0, 0.4362], ["P", "4i", 0.3512, 0, 0.0234]]}}, "values": {"formation_energy_eV_per_atom": -0.434, "energy_above_hull_meV_per_atom": 0, "cohesive_energy_eV_per_atom": 5.6, "band_gap_eV": 0.0, "states_at_fermi_level_per_eV_per_atom": 0.36, "unenhanced_sommerfeld_coefficient_mJ_per_K2_per_mol_of_atoms": 0.85, "density_g_per_cm3": 11.11, "volume_Å3_per_atom": 14.57, "magnetic_order": "none", "formation_energy_with_spin_orbit_eV_per_atom": -0.402, "band_gap_with_spin_orbit_eV": 0.0, "states_at_fermi_level_with_spin_orbit_per_eV_per_atom": 0.37, "dimensions_of_bonding": 3, "is_polar": false, "nearest_neighbours_Å": {"Re–P": 2.38}, "neighbours": {"Re1": "6 P at 2.41 Å and 4 Re (2 at 3.01 and 2 at 3.03 Å) [ReP₆ octahedron, angles 78 to 102°]", "Re2": "6 P at 2.38 to 2.54 Å and 5 Re (2 at 2.79, 1 at 3.01 and 2 at 3.03 Å) [ReP₆ octahedron, angles 70 to 111°]", "P1": "4 Re (2 at 2.38, 1 at 2.41 and 1 at 2.54 Å) and 1 P at 2.51 Å", "P2": "5 Re (2 at 2.41, 1 at 2.42 and 2 at 2.49 Å) and 2 P at 2.81 Å"}, "lowest_mixture_of_other_formulas": [{"formula": "Re2P3", "space_group": "C2/m", "share_of_atoms": 0.893, "formation_energy_eV_per_atom": -0.414, "structure_is_by_analogy": true}, {"formula": "Re2P", "space_group": "Pnma", "share_of_atoms": 0.107, "formation_energy_eV_per_atom": -0.307, "structure_is_from": "the Materials Project"}], "energy_above_that_mixture_meV_per_atom": -32}, "notes_on_the_results": {"notes": ["Through its 6 P, Re1 shares faces with 2 Re, edges with 2 Re, and corners with 12 Re (Re–P–Re 121 to 128°). Through its 6 P, Re2 shares a face with 1 Re, edges with 6 Re, and corners with 6 Re (Re–P–Re 121 to 128°).", "The relaxed crystal is itself among the listed phases, one from the Materials Project, and the Materials Project or the COD lists a sample in its space group.", "No lower state came from starting with parallel spins."]}, "run_times": {"relaxation_and_ground_state": ["Our DFT code, r²SCAN single point, 5 runs (7 atoms): from 9 s (96 k-points, spin-polarised) to 18 s (864 k-points) on 4 vCPUs (AMD EPYC), summing to 66 s.", "Our DFT code, r²SCAN relaxation (7 atoms, 384 k-points, 8 steps): 9 s on 16 vCPUs (AMD EPYC).", "Our DFT code, r²SCAN single point with band energies (7 atoms, 450 k-points, bands at 577 k-points): 9 s on 16 vCPUs (AMD EPYC).", "Our DFT code, r²SCAN single point with density of states (7 atoms, 225 k-points, 1,800-point k-mesh for the density of states): 7 s on 16 vCPUs (AMD EPYC).", "Our DFT code, r²SCAN+SOC single point with density of states (7 atoms, 225 k-points, 1,800-point k-mesh for the density of states): 22 s on 16 vCPUs (AMD EPYC).", "Together these used 17 vCPU-minutes."]}}